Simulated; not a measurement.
{"formula": "C2H8AuBrN4S2", "space_group": "C2/c", "property": "electric field gradients and quadrupole couplings", "method": {"name": "r²SCAN+rVV10", "program": "dft", "known_error": "These runs use's own PAW data, which differ from the ground state's."}, "notes": ["The gradients are for atoms at rest. Vzz is the tensor's principal value of largest size. A coupling is the size of eQVzz/h, for the isotope's tabulated quadrupole moment Q (Stone, IAEA, INDC(NDS)-0833, 2021). A site's number counts its element's sites in the structure's order.", "Spin–orbit coupling is left out, which can move the gradients at and beside Au. In our tests it moved some heavy elements' by next to nothing, and Bi's in Bi₂Se₃ by over half.", "Our tests had no ²H, and no ¹⁴N in a molecule. Where water or a CH₃, NH₃ or NH₄ group turns, a measured coupling is an average, and can be far smaller.", "The remaining notes are on the crystal's structure and ground state.", "In a crystal of molecules, the gap in r²SCAN+rVV10 was typically 35 to 45% narrower than by G₀W₀ in our tests.", "With spin–orbit coupling a gap in r²SCAN+rVV10 is usually too narrow, so it needn't be nearer the real one than the gap without."], "caution": "Some of these results are doubtful; see the notes after them.", "values": {"sites": {"Au": {"Vzz_1e21_V_per_m2": -56.1, "asymmetry": 0.54, "Vzz_axis": "towards a neighbouring S", "isotope": "197Au", "quadrupole_coupling_size_MHz": 742, "highest_NQR_line_MHz": 389}, "C": {"Vzz_1e21_V_per_m2": 3.17, "asymmetry": 0.12}, "N1": {"Vzz_1e21_V_per_m2": -7.21, "asymmetry": 0.34, "isotope": "14N", "quadrupole_coupling_size_MHz": 3.56, "highest_NQR_line_MHz": 2.98}, "N2": {"Vzz_1e21_V_per_m2": -7.2, "asymmetry": 0.33, "isotope": "14N", "quadrupole_coupling_size_MHz": 3.56, "highest_NQR_line_MHz": 2.96}, "H1": {"Vzz_1e21_V_per_m2": 3.1, "asymmetry": 0.2, "isotope": "2H", "quadrupole_coupling_size_MHz": 0.214, "highest_NQR_line_MHz": 0.172}, "H2": {"Vzz_1e21_V_per_m2": 3.32, "asymmetry": 0.18, "isotope": "2H", "quadrupole_coupling_size_MHz": 0.229, "highest_NQR_line_MHz": 0.182}, "H3": {"Vzz_1e21_V_per_m2": 3.48, "asymmetry": 0.17, "isotope": "2H", "quadrupole_coupling_size_MHz": 0.24, "highest_NQR_line_MHz": 0.19}, "H4": {"Vzz_1e21_V_per_m2": 3.22, "asymmetry": 0.19, "isotope": "2H", "quadrupole_coupling_size_MHz": 0.223, "highest_NQR_line_MHz": 0.178}, "S": {"Vzz_1e21_V_per_m2": 20.1, "asymmetry": 0.52, "isotope": "33S", "quadrupole_coupling_size_MHz": 33.7, "highest_NQR_line_MHz": 17.6}, "Br": {"Vzz_1e21_V_per_m2": -2.76, "asymmetry": 0.94, "isotope": "79Br", "quadrupole_coupling_size_MHz": 20.6, "highest_NQR_line_MHz": 11.7}}}, "structure": {"cell": {"a": 8.613, "b": 16.118, "c": 6.469, "beta": 98.06}, "sites": [["Au", "4a", 0, 0, 0], ["C", "8f", 0.2414, 0.1375, 0.206], ["N", "8f", 0.1823, 0.4298, 0.718], ["N", "8f", 0.2127, 0.2889, 0.7165], ["H", "8f", 0.1024, 0.4254, 0.5864], ["H", "8f", 0.1213, 0.284, 0.5997], ["H", "8f", 0.2141, 0.4866, 0.7746], ["H", "8f", 0.2219, 0.2623, 0.2418], ["S", "8f", 0.0888, 0.1343, 0.003], ["Br", "4e", 0, 0.3689, 0.25]], "relaxed_in": "r²SCAN+rVV10", "starting_structure": "a measured one from the Crystallography Open Database"}, "ground_state": {"method": "r²SCAN+rVV10", "program": "dft", "energy_above_hull_meV_per_atom": 49, "magnetic_order": "none"}, "notes_on_the_results": {"notes": ["By Löwdin's projections in the DFT code, Au's d orbitals hold 9.68 electrons, and dxy + dx²−y² − (dxz + dyz)/2 − dz² is +0.25, with z along the axis of Vzz. These counts move charge from anions to cations, so they compare only between sites with like neighbours, and to about 0.03 electron. A positive imbalance makes Vzz more positive, but uneven p orbitals, which aren't counted, often outweigh it.", "The gradient at Au is less sure than the known error says. Those of linear gold(I) were 11 to 38% too small, and those of square-planar gold(III) up to 1.9 mm/s off, most of all where the measured one is near zero.", "Where the asymmetry is near 1, Vzz's sign and axis say little."]}, "run_times": {"this_property": ["r²SCAN+rVV10 single point with electric field gradients (36 atoms, 90 k-points): 79 s on 4 vCPUs (Intel Xeon).", "r²SCAN+rVV10 single point (36 atoms, 90 k-points): 26 s on 16 vCPUs (AMD EPYC).", "Together these used 12 vCPU-minutes."]}}